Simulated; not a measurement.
{"property": "core-level binding energies and their shifts (XPS)", "surface": "fluorinated wurtzite ZnO(10-10), with 11.9 F per nm²", "species": "The face's own top atoms, with nothing added.", "structure_from": "r²SCAN+rVV10 in our DFT code relaxed it.", "series": ["Core levels of fluorinated crystalline oxides, changing the oxide", "Core levels of wurtzite ZnO(10-10), changing how the surface is ended"], "slab": "The slab was cut from the bulk crystal, with 4 bilayers, of which the lowest 2 are held. Some of the top layer's O were each exchanged for two F, at places that were sought with the learned potential PET-MAD and ranked in r²SCAN+rVV10. That layer is an oxyfluoride, with about a quarter of the F below the surface. Its back has the same ending, which is held too. Here its cell has 32 F, 64 Zn and 48 O in all, on 1.34 nm². The clean face is metastable, as a rearranged form of a slab of 144 atoms lies about 1.6 eV lower in r²SCAN+rVV10.", "definition": "A binding energy is the energy that takes one electron out of that atom's core shell, with the other electrons relaxed and the nuclei held, as in the main line of an X-ray photoelectron spectrum (XPS). It counts from the clean face's vacuum level, with the substrate's own lines held where they are on the clean face, as spectra are aligned in practice. A measured spectrum counts from the sample's Fermi level, and so lies several eV lower, so it's the distances between the lines here, the substrate's included, that compare with one. A shift is this line less the other, so that a positive one is a higher binding energy. Its initial-state part is the change in the depth of the shell's Kohn–Sham level without a hole, and its final-state part is the rest, which is negative where the hole is better screened. Satellites, multiplets and vibrations are left out.", "method": "Plane-wave PAW DFT in VASP 6.6.1, in r²SCAN, HSE06 and PBEsol, all on that one structure, with a cutoff of 450 eV, real-space projectors, Gaussian smearing of 0.05 eV, the Γ point, and the Coulomb kernel cut off across the vacuum. The PAW files are F, Zn and O. Each energy is the difference of two self-consistent total energies, with and without the hole (ΔSCF). The hole is spherical and has no spin, and the rest of the core is frozen. The runs have no spin. The electron leaves the slab. Our own classical correction turns the thin slab, with a hole in every cell, into a thick solid with one hole. It treats the hole as a charge in a layered dielectric (after Komsa and Pasquarello, Phys. Rev. Lett. 110, 095505, 2013), whose permittivity is the slab's own answer to a field in r²SCAN. With a hole the bands' fillings are held, with few or no empty bands, so VASP's warnings of too few bands and of their order are expected. The energy is minimised until a step gains under 3 meV, or for at most 16 steps (twice, if those still gain over 30), in PBEsol from the ground state's orbitals, and then in each other functional from the last one's. That aims at the state which grows out of the ground state, though where the hole pulls an empty level down, electrons can drift into it. Charges are Bader's, from critic2, and count the hole's own. They're only a rough guide to a shift, since a hole makes its atom's basin swell, and the border between two atoms of one element moves easily. A bond here is a distance within about 0.4 Å of the sum of two covalent radii.", "scale": "The calculation gives only differences, so each functional is made to match one measured line of each element, which no shift depends on: F 1s at 694.31 eV in HF gas (as given by Beach, 1985); Zn 2p3/2 at 1021.8 eV from the Fermi level in zinc (as given by the X-Ray Data Booklet), with HSE06 made to match r²SCAN on ZnMe2 gas instead; O 1s at 539.9 eV in H2O gas (as given by Ozaki et al., 2016). ", "known_errors": "Our lab check was on OH, water and small molecules on oxides, half of them on TiO₂. r²SCAN missed 14 measured shifts between two lines of one element in one sample by 0.30 eV on average, or 11% of their mean size (HSE06 by 0.31 eV and PBEsol by 0.29 eV), and by 1.1 at most, and had the right sign in 14 of the 14 of 0.2 eV or more. It missed 4 distances between lines of unlike elements by 0.34 eV on average, or 0.16% (HSE06 by 0.26 eV and PBEsol by 0.53 eV), and by 0.5 at most. That met our own marks. It had no case like this one, with such a species on this sort of substrate, so these values' errors may be larger. The scale of Zn is set in a metallic crystal, and carries over to other materials less well. On such scales r²SCAN's binding energies of gases were off from measurements by -0.1 to +0.1 eV for Sn, -1.2 to -0.3 eV for Ti, -1.1 to -0.3 eV for Cr, +0.3 to +0.4 eV for Fe and +0.2 to +0.9 eV for Co (at most 0.3%), and no other element was tested. A distance between such a line and another element's has that error too, and shifts between like compounds should be surer. On the molecules by which we chose the PAW files, r²SCAN's shifts differed on average from those of all-electron PySCF, whose whole core relaxes, by 0.03 eV for F (3%; 8 molecules; 0.01 eV in the final-state part alone), 0.14 eV for Zn (6%; 3 molecules; 0.29 eV in the final-state part alone) and 0.03 eV for O (2%; 8 molecules; 0.05 eV in the final-state part alone). In tests on a few insulators and semiconductors, a line moved by 0.03 eV on average and 0.16 at most with the holes twice as far apart, at the same coverage (21 holes, in PBEsol); by 0.03 eV on average and 0.10 at most with a thicker slab (9 holes, in PBEsol); by 0.01 eV on average and 0.08 at most with a finer k-mesh (15 holes, in PBEsol); by 0.03 eV on average and 0.13 at most with a cutoff of 600 eV and exact projectors (9 holes, in r²SCAN). Between our thin slabs of one compound, the distance of the substrate's own lines from each other varies by up to about 0.4 eV (0.7 in SrTiO₃). A line also depends on its structure: bonds 0.02 Å shorter moved one molecule's Hf 4f by 0.22 eV.", "substrate": {"about": "Its own lines are of a hole on one atom near the clean slab's middle, which is only 6 Å under its outermost atoms, moved by their initial-state shifts to the mean of that element's atoms there.", "binding_energy_eV": {"Zn 2p3/2": {"r²SCAN": 1027.9, "HSE06": 1028.14, "PBEsol": 1027.7}, "O 1s": {"r²SCAN": 537.17, "HSE06": 537.24, "PBEsol": 537.19}}, "standard_deviation_of_those_atoms'_levels_in_r²SCAN_eV": {"Zn": 0.08, "O": 0.09}, "electronic_permittivity_in_the_slab's_middle_in_r²SCAN": 4.3}, "lines": [{"line": "F 1s", "atom": "F1", "which_is": "F bonded to 2 Zn", "atoms_like_it_with_itself": 4, "bond_lengths_ang": {"Zn": [1.93, 1.94]}, "height_over_the_clean_face's_outermost_heavy_atom_ang": 0.0, "binding_energy_eV": {"r²SCAN": 690.7, "HSE06": 690.69, "PBEsol": 690.63}, "in_r²SCAN": {"bader_charge_without_and_with_the_hole_e": [-0.73, 0.0], "correction_for_the_hole's_images_already_included_eV": 2.66}}, {"line": "Zn 2p3/2", "atom": "Zn2", "which_is": "Zn bonded to 2 O and 2 F", "atoms_like_it_with_itself": 4, "bond_lengths_ang": {"O": [1.9, 2.09], "F": [1.94, 1.95]}, "height_over_the_clean_face's_outermost_heavy_atom_ang": -1.2, "binding_energy_eV": {"r²SCAN": 1028.17, "HSE06": 1028.4, "PBEsol": 1027.96}, "shifts": [{"from": "the substrate's own line", "eV": {"r²SCAN": 0.27, "HSE06": 0.27, "PBEsol": 0.26}, "initial-state_part_in_r²SCAN_eV": -0.48, "final-state_part_in_r²SCAN_eV": 0.75}], "in_r²SCAN": {"bader_charge_without_and_with_the_hole_e": [1.39, 1.99], "correction_for_the_hole's_images_already_included_eV": 2.51}}, {"line": "O 1s", "atom": "O3", "which_is": "O bonded to 3 Zn", "atoms_like_it_with_itself": 4, "bond_lengths_ang": {"Zn": [1.83, 1.87, 1.9]}, "height_over_the_clean_face's_outermost_heavy_atom_ang": -1.8, "binding_energy_eV": {"r²SCAN": 536.53, "HSE06": 536.55, "PBEsol": 536.6}, "shifts": [{"from": "the substrate's own line", "eV": {"r²SCAN": -0.64, "HSE06": -0.7, "PBEsol": -0.6}, "initial-state_part_in_r²SCAN_eV": -0.98, "final-state_part_in_r²SCAN_eV": 0.34}], "in_r²SCAN": {"bader_charge_without_and_with_the_hole_e": [-1.22, -0.75], "correction_for_the_hole's_images_already_included_eV": 2.44}}, {"line": "F 1s", "atom": "F4", "which_is": "F bonded to 3 Zn", "atoms_like_it_with_itself": 4, "bond_lengths_ang": {"Zn": [1.98, 2.05, 2.08]}, "height_over_the_clean_face's_outermost_heavy_atom_ang": -1.9, "binding_energy_eV": {"r²SCAN": 691.98, "HSE06": 692.01, "PBEsol": 691.76}, "in_r²SCAN": {"bader_charge_without_and_with_the_hole_e": [-0.78, -0.05], "correction_for_the_hole's_images_already_included_eV": 2.43}}, {"line": "Zn 2p3/2", "atom": "Zn5", "which_is": "Zn bonded to 3 F and O", "atoms_like_it_with_itself": 4, "bond_lengths_ang": {"F": [1.92, 1.94, 2.08], "O": [2.01]}, "height_over_the_clean_face's_outermost_heavy_atom_ang": -1.4, "binding_energy_eV": {"r²SCAN": 1028.73, "HSE06": 1028.99, "PBEsol": 1028.44}, "shifts": [{"from": "the substrate's own line", "eV": {"r²SCAN": 0.83, "HSE06": 0.85, "PBEsol": 0.74}, "initial-state_part_in_r²SCAN_eV": -0.1, "final-state_part_in_r²SCAN_eV": 0.93}], "in_r²SCAN": {"bader_charge_without_and_with_the_hole_e": [1.45, 2.05], "correction_for_the_hole's_images_already_included_eV": 2.5}}, {"line": "Zn 2p3/2", "atom": "Zn6", "which_is": "Zn bonded to 3 O and F", "atoms_like_it_with_itself": 4, "bond_lengths_ang": {"O": [1.87, 1.93, 1.98], "F": [2.05]}, "height_over_the_clean_face's_outermost_heavy_atom_ang": -2.6, "binding_energy_eV": {"r²SCAN": 1027.94, "HSE06": 1028.15, "PBEsol": 1027.75}, "shifts": [{"from": "the substrate's own line", "eV": {"r²SCAN": 0.04, "HSE06": 0.02, "PBEsol": 0.05}, "initial-state_part_in_r²SCAN_eV": -0.24, "final-state_part_in_r²SCAN_eV": 0.28}], "in_r²SCAN": {"bader_charge_without_and_with_the_hole_e": [1.29, 1.89], "correction_for_the_hole's_images_already_included_eV": 2.39}}, {"line": "O 1s", "atom": "O7", "which_is": "O bonded to 4 Zn", "atoms_like_it_with_itself": 4, "bond_lengths_ang": {"Zn": [1.93, 1.95, 2.01, 2.09]}, "height_over_the_clean_face's_outermost_heavy_atom_ang": -2.6, "binding_energy_eV": {"r²SCAN": 536.99, "HSE06": 537.03, "PBEsol": 537.06}, "shifts": [{"from": "the substrate's own line", "eV": {"r²SCAN": -0.18, "HSE06": -0.21, "PBEsol": -0.14}, "initial-state_part_in_r²SCAN_eV": -0.32, "final-state_part_in_r²SCAN_eV": 0.14}], "in_r²SCAN": {"bader_charge_without_and_with_the_hole_e": [-1.25, -0.8], "correction_for_the_hole's_images_already_included_eV": 2.4}}, {"line": "F 1s", "atom": "F8", "which_is": "F bonded to 2 Zn", "atoms_like_it_with_itself": 4, "bond_lengths_ang": {"Zn": [1.92, 1.95]}, "height_over_the_clean_face's_outermost_heavy_atom_ang": -0.6, "binding_energy_eV": {"r²SCAN": 691.15, "HSE06": 691.16, "PBEsol": 691.03}, "in_r²SCAN": {"bader_charge_without_and_with_the_hole_e": [-0.74, -0.01], "correction_for_the_hole's_images_already_included_eV": 2.6}}], "agreement_of_the_functionals": {"shifts_whose_sign_they_agree_on": 4, "shifts_whose_sign_they_disagree_on": 0, "other_shifts_within_0.1_eV_of_zero_in_one_or_more": 1, "their_mean_span": "0.07 eV, or 17% of the shifts' mean size"}, "structure": {"about": "In Å, with z along the outward normal. The atoms with lines are numbered, and the slab's nearest atoms follow.", "cell_ang": [[12.903, 0.0, 0.0], [0.0, 10.392, 0.0], [0.0, 0.0, 23.0]], "atoms": ["F1 0.00 0.00 0.00", "Zn2 -7.99 0.17 -1.16", "O3 -1.80 -3.24 -1.76", "F4 -5.02 1.89 -1.94", "Zn5 1.38 -5.30 -1.35", "Zn6 -6.77 2.70 -2.63", "O7 -6.61 -0.58 -2.55", "F8 -3.33 -0.32 -0.56", "Zn -3.29 -2.73 -2.72", "Zn -0.32 -2.49 -2.63", "O -8.25 1.96 -1.76", "Zn -1.54 -5.03 -1.16", "Zn -5.07 -0.10 -1.35", "F 3.12 -5.52 -0.56", "Zn -6.77 -2.49 -2.63", "O -6.61 4.62 -2.55", "Zn 1.38 -0.11 -1.35", "Zn -1.54 0.17 -1.16", "F -6.45 0.00 0.00", "F 0.00 -5.20 0.00", "Zn -6.67 0.05 -4.40", "F -9.78 -0.32 -0.56", "O -6.67 2.02 -4.49", "Zn -3.29 2.46 -2.72", "O -0.16 -5.77 -2.55", "F 1.43 -3.31 -1.94", "F 2.73 -5.99 -2.99", "F -3.72 -0.79 -2.99", "O -0.16 -0.58 -2.55", "Zn -9.74 2.46 -2.72", "O -1.80 1.96 -1.76", "F -3.33 -5.52 -0.56"]}, "run_times": ["the ground state of a slab in VASP, in PBEsol and then r²SCAN and then HSE06, with its answer to a field (144 atoms): 3,921 s on 16 vCPUs (AMD EPYC).", "a core hole of a slab in VASP, in PBEsol and then r²SCAN and then HSE06, 10 runs (144 atoms): 1,744 to 3,473 s each on 16 vCPUs (AMD EPYC, Intel Xeon)."]}